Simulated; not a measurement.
{"step": "AlH3F* + TiF3* → TiHF3* + AlH2F*", "face": "γ-TiAl(110)", "about": "Part of a network of reactions for the thermal atomic layer deposition of TiAl on itself. The slab was cut from the crystal at rev-vdW-DF2's lattice (a = 2.808, c = 4.064 Å), and is 8.4 Å thick, with its lowest 57% of atoms held and Al outermost. Its indices are those of the usual four-atom cell, whose a is √2 times that one. In rev-vdW-DF2 it had the lowest surface energy, by only 1 to 3%, of 8 endings of 5 low-index faces that aren't polar, each in its smallest cell, at chemical potentials midway between those of the film's equilibria with its two neighbouring solids. In rev-vdW-DF2's tests of this slab with Cl, CO and an adatom, a finer k-mesh than the energies' moved an energy of adsorption by up to 0.02 eV (1.3%), a wider cell (where the site was the same) by 0.02 eV (1.4%), and more held layers by 0.09 eV (6.0%), where the percentages are of those energies' mean size. The film is taken to be this form of the crystal, though it may grow in another, or be amorphous. The clean slab has no moment in rev-vdW-DF2, but r²SCAN+rVV10 has a magnetic state that is 5 meV an atom lower, which isn't used.", "method": "Plane-wave PAW DFT in our DFT code. rev-vdW-DF2 made the structures and vibrations, from starts that learned potentials proposed, and r²SCAN+rVV10, optB88-vdW and RPBE are single points on those structures. optB88-vdW is close kin to rev-vdW-DF2, so their agreement shows little, and RPBE has no dispersion, so it binds large fragments too weakly. A star marks what is adsorbed. Each fragment is alone in its cell on a clean face, where a film that grows is crowded and rough. Energies are electronic, with no zero-point energy unless they say so. The slab is Al48Ti36, with its lowest 48 atoms held, in a cell of 1.37 nm² by 25 Å, with a dipole correction. Its k-mesh is 2×2 shifted for structures and 3×3 for energies, which are extrapolated from a Gaussian smearing of 0.2 eV. Each energy had a search for lower electronic states. rev-vdW-DF2's also tested for a magnet, and the other methods have spin only where it found one. Wavenumbers are with the slab held still, so by the reduced mass the stretch of a bond to one of its atoms is too low, by up to about half where that atom is much the lighter. Reactants and products are each at their lowest found, and apart, from runs that aren't among those timed here. Atoms count as bonded within 1.22 times the sum of their covalent radii plus 0.1 Å, and hollows of different stacking aren't told apart.", "search": "The learned potential PET-MAD began 18 scans and 40 guesses with the bonds half made, and refined the lowest, which it also tried at 24 other places. Another learned potential climbed from 32 copies of the lowest tops. A second search began from a low pose of AlH3F* that DFT had relaxed. DFT tried 2 of the lowest paths, and a lower one may exist. Moves between sites and conformers are taken to be faster than the step. One calculator jumped between all these structures, which is the likely cause of any warning on its trajectory's energy.", "known_errors": ["Against 15 barriers of small molecules on Ru, Rh, Ir and NiAl, derived from measurements (three are those of functionals that match molecular beams, one of them RPBE), the mean absolute error was 0.41 eV (46% of the mean size) in rev-vdW-DF2, 0.50 (55%) in r²SCAN+rVV10, 0.35 (39%) in optB88-vdW and 0.16 (18%) in RPBE. On average rev-vdW-DF2 put the 7 from the gas 0.56 eV (77%) too low, the 5 splittings on the surface 0.29 eV (31%) too low and the 3 recombinations 0.28 eV (22%) too high. In rev-vdW-DF2, 29 differences between them of over 0.2 eV (0.87 on average) were 58% off, and 86% had the right sign. So rev-vdW-DF2 missed our pass mark (0.2 eV and 25%, with differences under 50% off and 85% right in sign). RPBE met it. Trends between faces are barely tested. No measured case had a halogen, a precursor or a large ligand, or was on Mo or a silicide.", "In all 26 whole reactions that were checked against tabulated enthalpies (of metal halides, carbonyls and RuO₄), all four methods put the way from the gaseous precursor to the film too far uphill, by a mean 1.6 to 1.9 eV a molecule (47% to 57% of the mean size). Their spread doesn't show this error, and how it's shared among the steps is unknown.", "A random 162 steps were searched again on PET-MAD alone, about three times as hard and from another seed. In rev-vdW-DF2 its top was over 0.1 eV lower (about 14% of a typical barrier) in 24, and that much higher in 11. Only 10 of the lower ones were converged saddles that lead to the products, and those were at most 0.5 eV lower.", "As a test of the program alone, VASP made r²SCAN+rVV10 single points on the same structures for 1099 steps of smaller fragments without spin. Its barriers differed from our DFT code's by a mean 0.004 eV (0.6% of their mean size), and by at most 0.03."], "outcome": "The top is a saddle that was converged on DFT's forces, with a negative curvature along its mode. DFT relaxations from its two sides gave the structures before and after it. Those could stop at 0.05 eV/Å, so either may be a shelf and no true minimum.", "top_above_the_reactants_eV": {"rev-vdW-DF2": 0.69, "r²SCAN+rVV10": 0.66, "optB88-vdW": 0.7, "RPBE": 0.66, "range": "0.04 eV, 6% of their mean size (0.04 eV without RPBE)"}, "reaction_energy_eV": {"rev-vdW-DF2": -0.26, "r²SCAN+rVV10": -0.3, "optB88-vdW": -0.23, "RPBE": -0.27, "range": "0.07 eV, 26% of their mean size (0.07 eV without RPBE)", "signs": "agree"}, "rates": {"about": "By transition-state theory, at kT/h over the highest in free energy of the top and the two sides, with no tunnelling, diffusion or count of equivalent paths. Where two fragments meet, a constant is per site, and is to be multiplied by both coverages. The adsorbate's atoms vibrate harmonically on a rigid slab, with imaginary modes and those under 50 cm⁻¹ raised to that, which understates the entropy of what is loosely bound.", "°C": [200, 300, 400], "forward": {"rev-vdW-DF2_zero_point_change_to_the_top_eV": -0.06, "rev-vdW-DF2_prefactor_over_the_top_at_300_°C_per_s": "2.6e+12", "log10_rate_constant_per_s": {"rev-vdW-DF2": [5.7, 6.9, 7.7], "r²SCAN+rVV10": [6.0, 7.1, 7.9], "optB88-vdW": [5.6, 6.8, 7.6], "RPBE": [6.0, 7.1, 7.9], "range": [0.4, 0.3, 0.3], "range_without_RPBE": [0.4, 0.3, 0.3]}}, "backward": {"rev-vdW-DF2_zero_point_change_to_the_top_eV": -0.11, "rev-vdW-DF2_prefactor_over_the_top_at_300_°C_per_s": "2.9e+12", "log10_rate_constant_per_s": {"rev-vdW-DF2": [3.4, 5.0, 6.2], "r²SCAN+rVV10": [3.2, 4.9, 6.1], "optB88-vdW": [3.5, 5.2, 6.3], "RPBE": [3.6, 5.2, 6.4], "range": [0.4, 0.3, 0.3], "range_without_RPBE": [0.3, 0.3, 0.2]}}}, "in_rev-vdW-DF2": {"apart": {"AlH3F*": "Al to 4 Al and 1 Ti; F to 1 Al; H to 1 Al; H to 2 Ti", "TiF3*": "Ti to 4 Al and 1 Ti; F to 1 Al (×3)", "AlH2F*": "Al to 4 Al and 1 Ti; H to 1 Al and 2 Ti; H to 1 Al", "TiHF3*": "Ti to 4 Al and 1 Ti; F to 1 Al (×3); H to 1 Al"}, "along_the_path": {"before": {"eV_against_the_top_on_the_structures_mesh": -0.04, "parting_Al1–H5_Å": 1.81, "forming_H5–Ti6_Å": 3.23, "bonded": "Al to 4 Al and 1 Ti; F to 1 Al (×4); H to 1 Al (×3); Ti to 4 Al and 1 Ti"}, "top": {"eV_against_the_top_on_the_structures_mesh": 0.0, "parting_Al1–H5_Å": 2.12, "forming_H5–Ti6_Å": 2.77, "bonded": "Al to 4 Al and 1 Ti; F to 1 Al (×4); H to 1 Al (×3); Ti to 4 Al and 1 Ti"}, "after": {"eV_against_the_top_on_the_structures_mesh": -0.8, "parting_Al1–H5_Å": 3.36, "forming_H5–Ti6_Å": 1.85, "bonded": "Al to 3 Al and 1 Ti; F to 1 Al (×4); H to 1 Al (×2); Ti to 4 Al and 1 Ti"}}, "at_the_top": {"bonds_to_the_slab_Å": {"Al1–Al(s)": [2.68, 2.71, 2.73, 2.8], "Al1–Ti(s)": [2.77], "F2–Al(s)": [1.88], "H3–Al(s)": [1.86], "H4–Al(s)": [1.95], "H5–Al(s)": [1.73], "Ti6–Ti(s)": [2.61], "Ti6–Al(s)": [2.82, 2.83, 2.84, 2.86], "F7–Al(s)": [1.88], "F8–Al(s)": [1.9], "F9–Al(s)": [1.86]}, "own_bonds_Å": {"Al1–F2": 1.89, "Al1–H3": 1.74, "Al1–H4": 1.72, "Ti6–F7": 1.98, "Ti6–F8": 1.97, "Ti6–F9": 2.0}, "bader_charge_e": -3.22, "bader_charges_e": {"Al1": 1.52, "F2": -0.97, "H3": -0.82, "H4": -0.8, "H5": -0.75, "Ti6": 1.16, "F7": -0.85, "F8": -0.85, "F9": -0.85}, "work_function_eV": {"clean": 4.29, "with_it": 4.56}, "d_band_centre_of_the_bonded_atoms_when_clean_eV": 1.13, "largest_move_of_a_slab_atom_Å": 0.21, "wavenumbers_cm-1": "452i 117 131 146 150 166 185 204 209 218 259 274 281 290 320 417 433 436 482 580 637 759 775 920 1273 1346 1362", "structure_Å": "Al1 0.00 0.00 1.38; F2 -1.32 -1.26 1.86; H3 1.30 -1.06 1.86; H4 -1.08 1.23 1.88; H5 1.61 1.34 1.70; Ti6 3.94 2.79 1.37; F7 2.45 3.99 1.88; F8 5.29 1.43 1.87; F9 5.38 4.09 1.85; Ti(s) -0.08 -0.01 -1.40; Al(s) 1.89 -1.43 0.14; Al(s) -2.06 -1.44 0.14; Al(s) 1.86 1.39 -0.01; Al(s) -1.98 1.44 0.16; Ti(s) 3.94 2.78 -1.24; Al(s) 6.04 1.33 0.12; Al(s) 1.89 4.25 0.10; Al(s) 6.06 4.20 0.12"}}, "doubts": ["Some of these results are doubtful; see the notes after them."], "notes_on_the_results": {"doubts": ["AlH3F* is 0.24 eV higher in rev-vdW-DF2 in the lowest pose found with no bond past the usual limit.", "TiF3* has a moment, but r²SCAN+rVV10 would make the whole slab a magnet. So that method ran without spin, and its energy includes rev-vdW-DF2's change with spin, of -0.01 eV.", "TiF3* has a moment in RPBE that differs from rev-vdW-DF2's by over 2 μB, so that energy may include the slab's own magnetism.", "AlH2F* is 0.12 eV higher in rev-vdW-DF2 in the lowest pose found with no bond past the usual limit."]}, "run_times": ["a search for a fragment's poses with the learned potential PET-MAD (89 atoms): 246 s on 16 vCPUs (AMD EPYC).", "a search for a step's saddles with the learned potential PET-MAD, 2 runs (93 atoms): 1,946 to 2,324 s each on 16 vCPUs (AMD EPYC, Intel Xeon).", "rev-vdW-DF2 search for a saddle and its ends in our DFT code, with the learned potential PET-MAD choosing the steps, 3 runs (93 atoms): 127 to 739 s each on 16 vCPUs (AMD EPYC).", "rev-vdW-DF2 relaxation of a slab in our DFT code (84 atoms): 24 s on 16 vCPUs (AMD EPYC).", "rev-vdW-DF2 single point on a slab in our DFT code, with a search for lower electronic states, 3 runs (84 to 93 atoms): 22 to 260 s each on 16 vCPUs (AMD EPYC).", "r²SCAN+rVV10 single point on a slab in our DFT code, with a search for lower electronic states, 2 runs (84 to 93 atoms): 85 to 212 s each on 16 vCPUs (AMD EPYC, Intel Xeon).", "optB88-vdW single point on a slab in our DFT code, with a search for lower electronic states, 2 runs (84 to 93 atoms): 35 to 62 s each on 16 vCPUs (AMD EPYC, Intel Xeon).", "RPBE single point on a slab in our DFT code, with a search for lower electronic states, 2 runs (84 to 93 atoms): 26 to 38 s each on 16 vCPUs (AMD EPYC).", "searches for saddles and their ends with a learned potential, and not DFT (93 atoms): 10 s on one shared H100.", "rev-vdW-DF2 force constants of an adsorbate by finite differences in our DFT code, 2 runs (93 atoms): 243 to 1,154 s each on 16 vCPUs (AMD EPYC, Intel Xeon)."]}